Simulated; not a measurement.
{"title": "H₂O replacing Cl on (*O)₃SiCl, on α-cristobalite SiO₂(101) with 4.9 single silanols per nm²", "sort": "exchange of an end group", "process": "chemical etching, by neutral molecules or atoms in a vacuum, with no ions, light or solvent", "equation": "(*O)₃SiCl + H₂O(g) → (*O)₃Si(OH) + HCl(g)", "notation": "A star marks an atom that is bound to the rest of the solid, a dot a dangling bond, and (g) one molecule or atom in the gas.", "surface": "α-cristobalite SiO₂(101) with 4.9 single silanols per nm². On the reacting Si atom, Cl took the place of OH.", "molecules": ["H₂O, water"], "series": [{"series": "A molecule breaks one of a surface atom's bonds (the proton's relay: none; the surface: α-cristobalite SiO₂(101) with 4.9 single silanols per nm²; the site: 1; the bond: to Cl; the atom's end groups: Cl; the atom's bonds to the solid: 3)", "what_changes": "the etchant", "here": "H₂O"}, {"series": "A molecule breaks one of a surface atom's bonds (the etchant: H₂O; the proton's relay: none; the surface: α-cristobalite SiO₂(101) with 4.9 single silanols per nm²; the site: 1; the atom's bonds to the solid: 3; the kind of bond: an end group's)", "what_changes": "the atom's end groups", "here": "Cl, bond to Cl"}, {"series": "A molecule breaks one of a surface atom's bonds (the etchant: H₂O; the proton's relay: none; the atom's end groups: Cl; the atom's bonds to the solid: 3; the kind of bond: an end group's)", "what_changes": "the surface and its site", "here": "α-cristobalite SiO₂(101) with 4.9 single silanols per nm²; site 1; (*O)₃SiCl; bond to Cl"}, {"series": "A molecule breaks one of a surface atom's bonds (the etchant: H₂O; the proton's relay: none; the surface: α-cristobalite SiO₂(101) with 4.9 single silanols per nm²; the site: 1; the bond: to X; the atom's end groups: X; the atom's bonds to the solid: 3)", "what_changes": "the halogen X", "here": "Cl"}], "method": {"slab": "The slab was cut from the bulk crystal, with two sheets of tetrahedra. Its lowest layers are held at the bulk's places, and their cut bonds are capped with H. Its top was annealed with the learned potential PET-MAD-S 1.6, and r²SCAN+rVV10 then chose among several forms. For this record DFT relaxed all but the 40 held atoms of the slab's 111 (Si₃₂H₁₅O₆₃Cl), in a periodic cell of 12.86 by 12.86 Å at 99° (1.63 nm²) that is 25 Å high. The cell's sides and the held atoms' places were set beforehand, with our DFT code, another plane-wave PAW code.", "dft": "Plane-wave PAW DFT in VASP 6.6.1, with a cutoff of 500 eV, the Γ point alone, Gaussian smearing of 0.01 eV and a dipole correction. Each gas is one molecule in a box, at the same cutoff. The PAW datasets are VASP's Cl_h, H_GW, O_GW_new and Si, whose projectors are applied in real space on slabs. Structures were converged on r²SCAN+rVV10's own forces, to 0.03 eV/Å unless a doubt says otherwise, by our optimiser, in which a learned potential only chooses the next point. Each energy is then a single point from a fresh start, with its total moment held at a whole number. Where a closed shell on a slab had orbitals that polarise easily, or a narrow gap, a start with opposed moments was tried too, and a triplet if that won, if the gap was narrow or, in r²SCAN+rVV10, if one atom had filled and empty levels close together. A molecule with a small gap was tried at other total moments. Other methods began from r²SCAN+rVV10's moments, and on a slab kept an open shell's total. The lowest state is given, and that search can miss a lower one. The values in HSE06-D3(BJ), rev-vdW-DF2 and RPBE are such single points on r²SCAN+rVV10's structures, and not those methods' own minima or saddles. RPBE has no dispersion term, so can put a state that dispersion binds, as it does a large adsorbed molecule, far too high. Short launches in RPBE start each run, seed its spins, and print the charges of r²SCAN+rVV10's orbitals, which they then hold still. Their energies and forces, of which VASP can warn, aren't used. HSE06's exact exchange is on VASP's coarser grid (PRECFOCK = Fast), which by an estimate puts about 1% of such cases off by 0.02 to 0.05 eV, or over 10% of a small value.", "search": "Paths were searched with the potential PET-MAD (PET-MAD-S 1.6, learned from r²SCAN without spin), with D3(BJ) added. From 1 choice of reacting atoms it relaxed 179 poses with the bonds half made, tried to climb from 26 of them to saddles, and drove the bonds from 16 other starts, and found 34 paths, repeats included. 5 of the lowest paths were then tried in DFT. The record gives one that runs downhill from the gas if there is one, and otherwise the lowest, preferring those without side reactions. Each saddle has a negative curvature in DFT, and was followed down on both sides. A lower path, or another reaction altogether, may exist. Any barrier between the gas and the path's start wasn't searched for in DFT. Beside those counts, a second search from 35 new starts, with another learned potential, offered DFT two further paths. The lowest product was also sought by a second search, from new starts.", "clusters": "A value “on a cluster” is the slab's in HSE06-D3(BJ), plus the named method's less HSE06-D3(BJ)'s on H5ClO4Si, which is cut from each structure around the reacting atoms, with H on its 3 cut bonds. A gas is its own cluster. Those runs are PySCF's, all-electron and scalar-relativistic (X2C), with density fitting and no counterpoise correction. The functionals are in x2c-TZVPPall with added diffuse functions, and the VV10 and rVV10 terms are evaluated on densities that were converged without them. CCSD(T) is on restricted Hartree–Fock orbitals in x2c-TZVPPall, with a frozen core, and without the empty natural orbitals that MP2 and HSE06 hardly fill. MP2 adds those orbitals and the step to x2c-QZVPPall with diffuse functions, without extrapolating. Whatever the cluster leaves out, such as most of a molecule's binding by dispersion, stays the hybrid's. As a test of the cut, the change from r²SCAN+rVV10 to HSE06-D3(BJ) in the barrier differs by 0.00 eV between cluster and slab, or 0% of that value. In six steps of deposition, ωB97M-V's values on a cluster lay a mean 0.07 eV (6%) from its values on the whole slab in our DFT code, mostly binding more, and 0.19 eV (25%) for one adsorption.", "zero_point_terms": "They are harmonic, from the vibrations of 8 atoms at and around the reacting bonds, with all the others held. DFT's are from central differences of 0.03 Å, which soften the turning of an X–H, so that a free H₂'s or HF's reads up to about 200i cm⁻¹. "}, "known_errors": ["Where 17 saddles from the same search were set against experiments, mostly for small molecules on silicon and metals, r²SCAN+rVV10's energy from the gas was off by 0.38 eV on average (70% of their mean size), and too low in 16. Against seven measured activation energies of eliminations from silanes, halodisilanes and germanes in the gas, r²SCAN+rVV10 with zero-point terms was off by 0.18 eV on average (8%), and missed our mark on the changes between like reactions (0.28 eV off, or about 100% of their mean size). On those molecules ωB97M-V (7%) and CCSD(T) (5%) met our marks. The highest step of one atom's removal didn't predict the measured activation energies of eight whole etches of Si and SiO₂, and missed our mark. Three of those, all by halogens or their atoms, had a stage for which no path to a stable product was found, and the other five were off by 0.8 eV on average (about 80%). These checks, and any counts of repeated searches, are from calculations in our DFT code, another code. The quickest 26 of 28 steps that were searched afresh in both codes had the same sort of outcome, though in one a search found only a part of the path. Their r²SCAN+rVV10 barriers and other energies differed by a mean 0.018 eV (under 2%), and by at most 0.05 eV but for two reaction energies (0.13 and 0.28 eV), whose searches probably found different products. The other 2 weren't compared.", "In a random 44 steps with a whole barrier, a harder search from another seed moved that by a mean 0.04 eV (3%), and lowered no highest saddle by over 0.05 eV, but in two it found only a barrier 0.3 or 0.5 eV (5 or 48%) higher. Of eight with a partial or stray path, it lowered one by 1.05 eV (75% of those barriers' mean). Of 11 with no barrier, it gave a saddle in one. ", "Energies are electronic ones, extrapolated to no smearing, with no zero-point, thermal or entropy terms and no spin–orbit coupling. They hold for this slab and coverage, and the slab's size wasn't varied for this case."], "doubts": ["Some of these results are doubtful; see the notes after them."], "reacting_bonds": {"mechanism_searched": "The reacting Si atom gains OH, and the Cl atom from which it parts gains H.", "site_and_mechanism": "directly", "bonds_to_form": ["Si81–O112", "Cl111–H113"], "bonds_to_break": ["O112–H113", "Si81–Cl111"]}, "outcome": "One saddle was found on the path.", "values": [{"quantity": "barrier", "definition": "The energy of the saddle less that of the adsorbed complex. The path itself starts 0.98 eV above the latter, and no barrier between those two was calculated.", "eV": {"r²SCAN+rVV10": 1.03, "CCSD(T) on a cluster": 1.23, "HSE06-D3(BJ)": 1.13, "rev-vdW-DF2": 1.02, "RPBE": 1.26, "ωB97M-V on a cluster": 1.11}, "agreement": "The slab's 3 methods with dispersion span 0.11 eV, or 11% of r²SCAN+rVV10's value.", "zero_point_term_to_add_eV": {"r²SCAN+rVV10": -0.03}}, {"quantity": "saddle's energy from the gas", "definition": "The energy of the saddle less that of the reactants apart. It's negative where the saddle lies below the gas's level.", "eV": {"r²SCAN+rVV10": 0.28, "CCSD(T) on a cluster": 0.51, "HSE06-D3(BJ)": 0.4, "rev-vdW-DF2": 0.32, "RPBE": 0.86, "ωB97M-V on a cluster": 0.38}, "agreement": "The slab's 3 methods with dispersion agree on the sign, and span 0.12 eV, or 43% of r²SCAN+rVV10's value. RPBE, without dispersion, has the same sign as r²SCAN+rVV10.", "zero_point_term_to_add_eV": {"r²SCAN+rVV10": 0.08}}, {"quantity": "reverse barrier", "definition": "The energy of the saddle less that of the path's end.", "eV": {"r²SCAN+rVV10": 0.93, "CCSD(T) on a cluster": 1.06, "HSE06-D3(BJ)": 0.96, "rev-vdW-DF2": 0.91, "RPBE": 1.14, "ωB97M-V on a cluster": 0.93}, "agreement": "The slab's 3 methods with dispersion span 0.05 eV, or 5% of r²SCAN+rVV10's value.", "zero_point_term_to_add_eV": {"r²SCAN+rVV10": 0.06}}, {"quantity": "adsorption energy", "definition": "The energy of the adsorbed complex less that of the reactants apart. It's negative where the gas binds, before it reacts. Only places near the reacting sites were searched.", "eV": {"r²SCAN+rVV10": -0.75, "CCSD(T) on a cluster": -0.73, "HSE06-D3(BJ)": -0.73, "rev-vdW-DF2": -0.7, "RPBE": -0.4, "ωB97M-V on a cluster": -0.73}, "agreement": "The slab's 3 methods with dispersion agree on the sign, and span 0.05 eV, or 7% of r²SCAN+rVV10's value. RPBE, without dispersion, has the same sign as r²SCAN+rVV10.", "zero_point_term_to_add_eV": {"r²SCAN+rVV10": 0.11}}, {"quantity": "reaction energy", "definition": "The energy of the products apart less that of the reactants apart. It's negative where the step releases energy. The surface after was relaxed from this path's end, and may not be in its lowest form.", "eV": {"r²SCAN+rVV10": -0.21, "CCSD(T) on a cluster": -0.2, "HSE06-D3(BJ)": -0.12, "rev-vdW-DF2": -0.18, "RPBE": -0.14, "ωB97M-V on a cluster": -0.17}, "agreement": "The slab's 3 methods with dispersion agree on the sign, and span 0.09 eV, or 43% of r²SCAN+rVV10's value. RPBE, without dispersion, has the same sign as r²SCAN+rVV10.", "zero_point_term_to_add_eV": {"r²SCAN+rVV10": -0.04}}, {"quantity": "reaction energy before anything leaves", "definition": "The energy of the path's end less that of the reactants apart.", "eV": {"r²SCAN+rVV10": -0.65, "CCSD(T) on a cluster": -0.56, "HSE06-D3(BJ)": -0.57, "rev-vdW-DF2": -0.59, "RPBE": -0.28, "ωB97M-V on a cluster": -0.55}, "agreement": "The slab's 3 methods with dispersion agree on the sign, and span 0.08 eV, or 12% of r²SCAN+rVV10's value. RPBE, without dispersion, has the same sign as r²SCAN+rVV10.", "zero_point_term_to_add_eV": {"r²SCAN+rVV10": 0.02}}, {"quantity": "desorption energy of what leaves", "definition": "The energy of the products apart less that of the path's end. It includes the surface's relaxation afterwards, and no barrier to it was searched for.", "eV": {"r²SCAN+rVV10": 0.44, "CCSD(T) on a cluster": 0.36, "HSE06-D3(BJ)": 0.44, "rev-vdW-DF2": 0.41, "RPBE": 0.14, "ωB97M-V on a cluster": 0.38}, "agreement": "The slab's 3 methods with dispersion agree on the sign, and span 0.03 eV, or 7% of r²SCAN+rVV10's value. RPBE, without dispersion, has the same sign as r²SCAN+rVV10.", "zero_point_term_to_add_eV": {"r²SCAN+rVV10": -0.06}}], "rate_constants": {"about": "log₁₀ of rates in s⁻¹ over one saddle at one site, by harmonic transition-state theory. Each takes its method's energies, and r²SCAN+rVV10's quantum vibrations of the atoms that the zero-point terms cover, with those under 50 cm⁻¹ raised to that. The spread is that of the methods with dispersion. It isn't the whole error, since tunnelling, other paths, anharmonic motion and the other atoms' entropy are left out. None is given where a barrier is too low for the theory, or from a molecule that the method binds by under 3kT. They haven't been checked against measurements, and aren't rates of growth or etching.", "tables": [{"of": "From the gas over the saddle. It's for a free site and an ideal gas at 1 Torr, and holds while adsorbed molecules mostly desorb again. None is given where they would mostly fill the site.", "rates": [{"celsius": 25, "log10_per_second": {"r²SCAN+rVV10": null, "CCSD(T) on a cluster": null, "HSE06-D3(BJ)": null, "rev-vdW-DF2": -4.5, "RPBE": -13.7, "ωB97M-V on a cluster": null}}, {"celsius": 250, "log10_per_second": {"r²SCAN+rVV10": -1.5, "CCSD(T) on a cluster": -3.7, "HSE06-D3(BJ)": -2.7, "rev-vdW-DF2": -1.9, "RPBE": -7.2, "ωB97M-V on a cluster": -2.5}, "spread_in_decades": 2.2}, {"celsius": 600, "log10_per_second": {"r²SCAN+rVV10": -0.2, "CCSD(T) on a cluster": -1.5, "HSE06-D3(BJ)": -0.9, "rev-vdW-DF2": -0.5, "RPBE": -3.6, "ωB97M-V on a cluster": -0.8}, "spread_in_decades": 1.3}]}, {"of": "From the adsorbed complex over the saddle. The molecule can desorb instead, so this doesn't rank gases by how readily they react.", "rates": [{"celsius": 25, "log10_per_second": {"r²SCAN+rVV10": -4.7, "CCSD(T) on a cluster": -8.1, "HSE06-D3(BJ)": -6.4, "rev-vdW-DF2": -4.4, "RPBE": -8.6, "ωB97M-V on a cluster": -6.1}, "spread_in_decades": 3.7}, {"celsius": 250, "log10_per_second": {"r²SCAN+rVV10": 2.5, "CCSD(T) on a cluster": 0.5, "HSE06-D3(BJ)": 1.5, "rev-vdW-DF2": 2.6, "RPBE": 0.3, "ωB97M-V on a cluster": 1.7}, "spread_in_decades": 2.1}, {"celsius": 600, "log10_per_second": {"r²SCAN+rVV10": 6.3, "CCSD(T) on a cluster": 5.1, "HSE06-D3(BJ)": 5.7, "rev-vdW-DF2": 6.4, "RPBE": 4.9, "ωB97M-V on a cluster": 5.8}, "spread_in_decades": 1.3}]}, {"of": "Backwards from the path's end over the saddle. The molecule can desorb instead, so this doesn't rank gases by how readily they react.", "rates": [{"celsius": 25, "log10_per_second": {"r²SCAN+rVV10": -4.5, "CCSD(T) on a cluster": -6.6, "HSE06-D3(BJ)": -4.9, "rev-vdW-DF2": -4.0, "RPBE": -8.0, "ωB97M-V on a cluster": -4.4}, "spread_in_decades": 2.6}, {"celsius": 250, "log10_per_second": {"r²SCAN+rVV10": 2.7, "CCSD(T) on a cluster": 1.5, "HSE06-D3(BJ)": 2.4, "rev-vdW-DF2": 3.0, "RPBE": null, "ωB97M-V on a cluster": 2.7}, "spread_in_decades": 1.5}, {"celsius": 600, "log10_per_second": {"r²SCAN+rVV10": 6.5, "CCSD(T) on a cluster": 5.7, "HSE06-D3(BJ)": 6.3, "rev-vdW-DF2": 6.6, "RPBE": null, "ωB97M-V on a cluster": 6.5}, "spread_in_decades": 0.9}]}]}, "notes": ["A separate search over sites and conformers found no product of this equation alone that lies more than 0.05 eV below this path's."], "states": {"about": "All of these are r²SCAN+rVV10's, unless a key names another method. An atom's number is its place in the cell, and a bonded neighbour is any atom within about 1.3 times the sum of the covalent radii, which at a saddle can be a mere contact. Energies count from the surface before the step, with any arriving gas far away. An imaginary wavenumber is from DFT's curvature along a direction that the optimiser's model gave, so its size is roughly a lower limit. Stiff vibrations are the harmonic ones above 1300 cm⁻¹, of the atoms around the reacting bonds alone. A slab's gap and edges are those of the whole thin slab at its k-points, surface states and underside included, so they aren't the material's own. Where a molecule has no bound empty level, its LUMO is a state of its box. The dipole is the whole cell's, and is positive where its positive end is on top. Bader's charges are from VASP's smooth valence density, in basins that critic2 found, and in tests lay up to 0.23 e from those of our DFT code (about 6% of Si's, and 10% of H's). ", "in_order": [{"state": "the surface before the step", "is": "a minimum", "lengths_Å": {"Si81–Cl111": 2.04}, "bonded_neighbours_Å": {"Si81": "O85 1.61, O78 1.61, O57 1.61, Cl111 2.04", "Cl111": "Si81 2.04"}, "bader_charges_e": {"Si81": 3.18, "Cl111": -0.76}, "gap_eV": {"r²SCAN+rVV10": 6.64, "HSE06-D3(BJ)": 7.7}, "band_edges_from_the_vacuum_eV": {"r²SCAN+rVV10": {"highest_filled": -8.23, "lowest_empty": -1.58}, "HSE06-D3(BJ)": {"highest_filled": -9.13, "lowest_empty": -1.43}}, "dipole_e_Å": -0.14}, {"state": "the arriving gas", "is": "a molecule of H₂O", "lengths_Å": {"O112–H113": 0.96}, "stiff_vibrations_per_cm": [1629, 3778, 3882], "bonded_neighbours_Å": {"O112": "H113 0.96, H114 0.96", "H113": "O112 0.96"}, "bader_charges_e": {"O112": -1.25, "H113": 0.62}, "homo_lumo_gap_eV": {"r²SCAN+rVV10": 7.19, "HSE06-D3(BJ)": 7.95}}, {"state": "the adsorbed complex", "is": "a minimum off the path, the lowest that was found with the gas whole, which may lie at another site", "energy_eV": -0.75, "lengths_Å": {"O112–H113": 0.98, "O112–H108": 1.8, "H113–O98": 1.8}, "stiff_vibrations_per_cm": [1649, 3436, 3833], "bonded_neighbours_Å": {"O98": "H102 0.97, Si74 1.64", "H108": "O105 0.97", "O112": "H114 0.96, H113 0.98", "H113": "O112 0.98"}, "bader_charges_e": {"O98": -1.47, "H108": 0.69, "O112": -1.31, "H113": 0.68, "sum over the atoms from the gas": 0.03}, "gap_eV": {"r²SCAN+rVV10": 6.56, "HSE06-D3(BJ)": 7.57}, "dipole_e_Å": 0.14}, {"state": "the path's start", "is": "a minimum", "energy_eV": 0.22, "lengths_Å": {"Si81–O112": 1.79, "Cl111–H113": 2.2, "O112–H113": 0.98, "Si81–Cl111": 2.35}}, {"state": "the saddle", "is": "a saddle", "energy_eV": 0.28, "lengths_Å": {"Si81–O112": 1.77, "Cl111–H113": 2.05, "O112–H113": 0.99, "Si81–Cl111": 2.52}, "angles_deg": {"H113–O112–Si81": 110, "Cl111–Si81–O112": 74, "O112–H113–Cl111": 117, "Si81–Cl111–H113": 59}, "stiff_vibrations_per_cm": [1516, 2793, 3296], "bonded_neighbours_Å": {"Si81": "O78 1.61, O85 1.61, O57 1.66, O112 1.77, Cl111 2.52", "Cl111": "Si81 2.52", "O112": "H113 0.99, H114 1.02, Si81 1.77", "H113": "O112 0.99"}, "bader_charges_e": {"Si81": 3.22, "Cl111": -0.75, "O112": -1.48, "H113": 0.71}, "gap_eV": {"r²SCAN+rVV10": 5.6, "HSE06-D3(BJ)": 6.43}, "dipole_e_Å": -0.17}, {"state": "the path's end", "is": "a minimum", "energy_eV": -0.65, "lengths_Å": {"Si81–O112": 1.65, "Cl111–H113": 1.35, "O112–H113": 1.58, "Si81–Cl111": 3.93}, "stiff_vibrations_per_cm": [2107, 3673], "bonded_neighbours_Å": {"Si81": "O85 1.61, O57 1.61, O78 1.61, O112 1.65", "Cl111": "H113 1.35", "O112": "H114 0.97, Si81 1.65", "H113": "Cl111 1.35"}, "bader_charges_e": {"Si81": 3.24, "Cl111": -0.47, "O112": -1.47, "H113": 0.45}, "gap_eV": {"r²SCAN+rVV10": 6.66, "HSE06-D3(BJ)": 7.75}, "dipole_e_Å": -0.17}, {"state": "the surface after the step", "is": "a minimum", "lengths_Å": {"Si81–O112": 1.63}, "stiff_vibrations_per_cm": [3758], "bonded_neighbours_Å": {"Si81": "O85 1.62, O78 1.62, O57 1.62, O112 1.63", "O112": "H114 0.97, Si81 1.63"}, "bader_charges_e": {"Si81": 3.24, "O112": -1.47}, "gap_eV": {"r²SCAN+rVV10": 6.72, "HSE06-D3(BJ)": 7.76}, "band_edges_from_the_vacuum_eV": {"r²SCAN+rVV10": {"highest_filled": -8.33, "lowest_empty": -1.61}, "HSE06-D3(BJ)": {"highest_filled": -9.22, "lowest_empty": -1.45}}, "dipole_e_Å": -0.12}, {"state": "the leaving gas", "is": "a molecule of HCl", "lengths_Å": {"Cl111–H113": 1.28}, "stiff_vibrations_per_cm": [2971], "bonded_neighbours_Å": {"Cl111": "H113 1.28", "H113": "Cl111 1.28"}, "bader_charges_e": {"Cl111": -0.28, "H113": 0.28}, "homo_lumo_gap_eV": {"r²SCAN+rVV10": 7.8, "HSE06-D3(BJ)": 8.31}}]}, "structures": {"about": "Positions in Å of the reacting groups and the atoms that hold them, with the vacuum along +z. The minima and saddles are r²SCAN+rVV10's. The slab is periodic in its plane, so two bonded atoms may be printed a cell apart.", "the path's start": "O57 5.25 11.13 11.73; O78 3.66 12.95 12.40; Si81 5.01 12.26 12.96; O85 6.39 13.11 12.83; Cl111 4.55 13.34 14.99; O112 4.90 10.87 14.10; H113 4.62 11.14 15.00; H114 4.96 9.88 13.91", "the saddle": "O57 5.26 11.17 11.66; O78 3.60 12.90 12.41; Si81 4.99 12.25 12.89; O85 6.30 13.20 12.85; Cl111 4.30 13.29 15.08; O112 4.98 10.93 14.07; H113 4.69 11.28 14.96; H114 5.03 9.93 13.92", "the path's end": "O57 5.26 11.11 11.59; O78 3.75 13.10 12.43; Si81 5.09 12.25 12.73; O85 6.35 13.25 12.82; Cl111 2.91 12.70 15.96; O112 4.90 11.50 14.18; H113 3.88 12.15 15.20; H114 4.94 10.53 14.19"}, "notes_on_the_results": {"doubts": ["The path's start lies 0.98 eV above the adsorbed complex. No path up to it was converged, so a higher saddle may lie there."]}, "run_times": ["search for the step's paths with the learned potential PET-MAD and D3(BJ) (114 atoms): 4,687 s on 16 vCPUs (AMD EPYC).", "starts for a second search with the learned potential PET-MAD and D3(BJ) (114 atoms): 358 s on 8 vCPUs (AMD EPYC).", "searches for saddles and their ends with a learned potential, and not DFT (114 atoms): 53 s on one shared H100.", "single points on a second search's paths with the learned potential PET-MAD and D3(BJ) (114 atoms): 185 s on 4 vCPUs (AMD EPYC).", "search for the lowest product with the learned potential PET-MAD and D3(BJ) (114 atoms): 318 s on 16 vCPUs (Intel Xeon).", "first guesses at the step's saddles with the learned potential PET-MAD and D3(BJ) (114 atoms): 263 s on 16 vCPUs (Intel Xeon).", "relaxations with a learned potential, and not DFT (112 atoms): 41 s on one shared H100.", "checks of the proposed structures with the learned potential PET-MAD and D3(BJ) (114 atoms): 45 s on 8 vCPUs (AMD EPYC).", "single points of a molecule or a capped cluster in HSE06-D3(BJ), ωB97M-V, r²SCAN+rVV10, in a triple-zeta basis, in PySCF, 7 runs (2 to 11 atoms): 8 to 67 s each on 8 vCPUs (AMD EPYC, Intel Xeon).", "CCSD(T) of a molecule or a capped cluster in a triple-zeta basis, with MP2 in a quadruple-zeta one, in PySCF, 7 runs (2 to 11 atoms): 6 to 121 s each on 8 vCPUs (AMD EPYC, Intel Xeon)."]}